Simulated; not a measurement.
{"formula": "K5CuSb2", "space_group": "R-3m", "property": "effective masses", "method": {"name": "r²SCAN+rVV10 without spin–orbit coupling or phonons, as the bare bands' conductivity masses, averaged over each edge's carriers at 300 K", "program": "The DFT code and BoltzTraP2 26.3.1", "known_error": "We have no test on bands as narrow as its holes', whose masses depend strongly on the functional, and whose real carriers often hop as small polarons, while in our tests the electrons' masses of 12 semiconductors were 8% off HSE06's."}, "notes": ["A carrier's mass is the harmonic mean over directions.", "The distance to the next band is the least at one k-point, among the states within 0.1 eV of the edge.", "Spin–orbit coupling on its heavy atoms can change the masses markedly.", "Spin–orbit coupling splits a degenerate valence top, and can make the holes' density-of-states mass lighter.", "Coordinates of k are in the reciprocal axes of the conventional cell.", "The remaining notes are on the crystal's structure and ground state.", "The gap in r²SCAN+rVV10 is typically 20 to 30% too narrow, by our tests.", "With spin–orbit coupling a gap in r²SCAN+rVV10 is usually too narrow, so it needn't be nearer the real one than the gap without."], "structure": {"cell": {"a": 5.892, "c": 27.878}, "sites": [["K", "3a", 0, 0, 0], ["K", "6c", 0, 0, 0.1364], ["K", "6c", 0, 0, 0.2834], ["Cu", "3b", 0, 0, 0.5], ["Sb", "6c", 0, 0, 0.4114]], "relaxed_in": "r²SCAN+rVV10", "starting_structure": "a calculated one from the Materials Project"}, "values": {"electron_mass_mₑ": 0.23, "electron_masses_by_direction_mₑ": {"in the ab plane": 0.24, "along c": 0.22}, "electron_density_of_states_mass_mₑ": 0.23, "effective_density_of_conduction_states_at_300_K_per_cm3": 2.7e+18, "conduction_bottom_at": "Γ", "distance_to_the_next_conduction_band_eV": 1.37, "hole_mass_mₑ": 3.1, "hole_masses_by_direction_mₑ": {"in the ab plane": 3.7, "along c": 2.3}, "hole_density_of_states_mass_mₑ": 6.5, "effective_density_of_valence_states_at_300_K_per_cm3": 4.2e+20, "valence_top_at": "zone-boundary point k = (0, 0, 1.5)", "distance_to_the_next_valence_band_eV": 0.0}, "ground_state": {"method": "r²SCAN+rVV10", "program": "dft", "energy_above_hull_meV_per_atom": 4, "magnetic_order": "none"}, "notes_on_the_results": {"notes": ["Two bands meet at the valence top.", "The remaining notes are on the crystal's structure and ground state.", "An estimate puts this formula's other structure higher. It rests on a stored DFT result in the DFT code's r²SCAN, shifted by a fit to the scale of the DFT code's r²SCAN+rVV10. Only the shift depends on a structure that a learned potential relaxed."]}, "run_times": {"this_property": ["r²SCAN+rVV10 single point with band energies, 2 runs (8 atoms, 32 k-points): 13 s (bands at 28 k-points) and 16 s (bands at 41 k-points) on 4 vCPUs (AMD EPYC).", "r²SCAN+rVV10 single point with band energies, 4 runs (8 atoms, 32 k-points): from 8 s (bands at 180 k-points) to 18 s (bands at 320 k-points) on 16 vCPUs (AMD EPYC), summing to 43 s.", "BoltzTraP2, band interpolation and Boltzmann transport (8 atoms, 3 bands, 419 irreducible k-points): 14 s on 4 vCPUs (AMD EPYC).", "Together these used 14 vCPU-minutes."]}}